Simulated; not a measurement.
{"formula": "Pd5SnBi", "space_group": "P4/mmm", "property": "orbital make-up of the electronic states", "method": {"name": "r²SCAN, with Löwdin's projections of the states", "program": "our DFT code", "known_error": "In our tests on 61 crystals, our DFT code and VASP agreed within 0.05 eV on a centre and 1 point on a share nine times in ten, but another choice of orbitals often changes a share by 10 to 60% of itself, and typically moves a centre by 0.1 eV, or by 0.3 for an early metal's d and 0.7 for a metal's p."}, "notes": ["Our DFT code projects the states on free atoms' orbitals, made orthogonal by Löwdin's method, and our own script averages over energy, so counts and shares are approximate.", "A shell's centre is the mean energy of the middle 80% of its filled states, over all its element's atoms, and its marks are the means around their 10% and 90% points. Its count includes its share of the bonds, so a formally empty shell has one too.", "Energies are from the Fermi level, and states are counted down to −12 eV, or −17 for Sn 5s, Sn 5p, Bi 6s and Bi 6p. A shell may have gaps between its marks, so its centre is a mean and needn't be a level. Weight in a distant band can pull a mark far out, and the centre too.", "Densities of states are of both spins, and are converged to about 5%, except beside narrow peaks and in dips. Those at the Fermi level are averaged over about 0.1 eV, so beside a steep edge they take in its tail.", "The rest of the states lies in shells that aren't named, such as most elements' outer s, or in no orbital, as between the atoms. Most metals' empty p shells aren't projected on, so their neighbours' counts and shares take in part of that weight.", "These states are calculated without spin–orbit coupling, which would split Bi 6p and Sn 5p."], "caution": "The crystal's structure or ground state is in some doubt; see the notes after the results.", "values": {"filled_shells": {"Pd 4d": {"electrons_per_atom": 9.4, "centre_eV": -3.02, "lower_mark_eV": -4.8, "upper_mark_eV": -1.6}, "Sn 5s": {"electrons_per_atom": 1.3, "centre_eV": -8.35, "lower_mark_eV": -9.3, "upper_mark_eV": -3.0}, "Sn 5p": {"electrons_per_atom": 2.6, "centre_eV": -3.63, "lower_mark_eV": -5.6, "upper_mark_eV": -1.0}, "Bi 6s": {"electrons_per_atom": 1.7, "centre_eV": -11.51, "lower_mark_eV": -12.6, "upper_mark_eV": -3.3}, "Bi 6p": {"electrons_per_atom": 3.1, "centre_eV": -4.45, "lower_mark_eV": -6.1, "upper_mark_eV": -0.8}}, "states_at_the_fermi_level_per_eV_per_atom": 0.4, "mean_states_per_eV_per_atom_in_ranges_from_the_fermi_level": {"−1.5 to 0 eV": 0.53, "−0.3 to 0 eV": 0.31, "0 to 0.3 eV": 0.45, "0 to 1.5 eV": 0.41}, "shares_at_the_fermi_level_percent": {"Pd 4d": 50, "Bi 6p": 26, "Sn 5p": 6, "Sn 5s": 4, "Bi 6s": 1, "the rest": 12}, "states_at_the_fermi_level_per_eV_per_atom_of_its_element": {"Pd 4d": 0.28, "Sn 5s": 0.11, "Sn 5p": 0.18, "Bi 6s": 0.042, "Bi 6p": 0.74}}, "structure": {"cell": {"a": 4.105, "c": 7.475}, "sites": [["Pd", "1a", 0, 0, 0], ["Pd", "4i", 0, 0.5, 0.2748], ["Sn", "1b", 0, 0, 0.5], ["Bi", "1c", 0.5, 0.5, 0]], "relaxed_in": "r²SCAN", "starting_structure": "a calculated one from the Alexandria database"}, "ground_state": {"method": "r²SCAN", "program": "our DFT code", "energy_above_hull_meV_per_atom": 67, "magnetic_order": "none"}, "notes_on_the_results": {"notes": ["Within 1.5 eV of the Fermi level the density of states, per eV and atom and averaged over about 0.1 eV, is highest (1.45) at the lower end of that range. Within 1.5 eV of the Fermi level it is lowest (0.20) at −0.55 eV.", "The remaining notes are on the crystal's structure and ground state.", "Another structure of this formula, one built by analogy with a form of Pd₅SnP, in space group P4/mmm too but with its atoms arranged differently, lies 33 meV per atom below the crystal."]}, "run_times": {"this_property": ["Our DFT code, r²SCAN single point with density of states (7 atoms, 405 k-points, 2,304-point k-mesh for the density of states): 46 s on 4 vCPUs (Intel Xeon)."]}}